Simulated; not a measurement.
{"step": "Al(C2H5)3* + ZrCl4* → Al(C2H5)3Cl* + ZrCl3*", "face": "D0₂₃-ZrAl₃(110)", "about": "Part of a network of reactions for the thermal atomic layer deposition of ZrAl3 on itself. The slab was cut from the crystal at rev-vdW-DF2's lattice (a = 4.007, c = 17.296 Å), and is 8.6 Å thick, with its lowest 57% of atoms held and Al outermost. In rev-vdW-DF2 it had the lowest surface energy of 26 endings of 5 low-index faces that aren't polar, each in its smallest cell, at chemical potentials midway between those of the film's equilibria with its two neighbouring solids. In rev-vdW-DF2's tests of this slab with Cl, CO and an adatom, a finer k-mesh than the energies' moved an energy of adsorption by up to 0.03 eV (1.9%), a wider cell (where the site was the same) by 0.01 eV (0.7%), and more held layers by 0.05 eV (3.6%), where the percentages are of those energies' mean size. The film is taken to be this form of the crystal, though it may grow in another, or be amorphous.", "method": "Plane-wave PAW DFT in our DFT code. rev-vdW-DF2 made the structures and vibrations, from starts that learned potentials proposed, and r²SCAN+rVV10, optB88-vdW and RPBE are single points on those structures. optB88-vdW is close kin to rev-vdW-DF2, so their agreement shows little, and RPBE has no dispersion, so it binds large fragments too weakly. A star marks what is adsorbed. Each fragment is alone in its cell on a clean face, where a film that grows is crowded and rough. Energies are electronic, with no zero-point energy unless they say so. The slab is Al110Zr30, with its lowest 80 atoms held, in a cell of 2.45 nm² by 27.5 Å, with a dipole correction. Its k-mesh is 2×2 shifted for structures and 2×2 shifted for energies, which are extrapolated from a Gaussian smearing of 0.2 eV. Each energy had a search for lower electronic states. rev-vdW-DF2's also tested for a magnet, and the other methods have spin only where it found one. Wavenumbers are with the slab held still, so by the reduced mass the stretch of a bond to one of its atoms is too low, by up to about half where that atom is much the lighter. Reactants and products are each at their lowest found, and apart, from runs that aren't among those timed here. For a metal complex that any cycle doses, a whole silane, H2, O2, O3 and N2O, that is only among the forms in which it lands from the gas. Atoms count as bonded within 1.22 times the sum of their covalent radii plus 0.1 Å, and hollows of different stacking aren't told apart.", "search": "The learned potential PET-MAD began 18 scans and 40 guesses with the bonds half made, and refined the lowest, which it also tried at 24 other places. Another learned potential climbed from 32 copies of the lowest tops. DFT tried 3 of the lowest paths, and a lower one may exist. Moves between sites and conformers are taken to be faster than the step. One calculator jumped between all these structures, which is the likely cause of any warning on its trajectory's energy.", "known_errors": ["Against 15 barriers of small molecules on Ru, Rh, Ir and NiAl, derived from measurements (three are those of functionals that match molecular beams, one of them RPBE), the mean absolute error was 0.41 eV (46% of the mean size) in rev-vdW-DF2, 0.50 (55%) in r²SCAN+rVV10, 0.35 (39%) in optB88-vdW and 0.16 (18%) in RPBE. On average rev-vdW-DF2 put the 7 from the gas 0.56 eV (77%) too low, the 5 splittings on the surface 0.29 eV (31%) too low and the 3 recombinations 0.28 eV (22%) too high. In rev-vdW-DF2, 29 differences between them of over 0.2 eV (0.87 on average) were 58% off, and 86% had the right sign. So rev-vdW-DF2 missed our pass mark (0.2 eV and 25%, with differences under 50% off and 85% right in sign). RPBE met it. Trends between faces are barely tested. No measured case had a halogen, a precursor or a large ligand, or was on Mo or a silicide.", "In all 26 whole reactions that were checked against tabulated enthalpies (of metal halides, carbonyls and RuO₄), all four methods put the way from the gaseous precursor to the film too far uphill, by a mean 1.6 to 1.9 eV a molecule (47% to 57% of the mean size). Their spread doesn't show this error, and how it's shared among the steps is unknown.", "A random 162 steps were searched again on PET-MAD alone, about three times as hard and from another seed. In rev-vdW-DF2 its top was over 0.1 eV lower (about 14% of a typical barrier) in 24, and that much higher in 11. Only 10 of the lower ones were converged saddles that lead to the products, and those were at most 0.5 eV lower.", "As a test of the program alone, VASP made r²SCAN+rVV10 single points on the same structures for 1099 steps of smaller fragments without spin. Its barriers differed from our DFT code's by a mean 0.004 eV (0.6% of their mean size), and by at most 0.03."], "outcome": "The top is a saddle that was converged on DFT's forces, with a negative curvature along its mode. DFT relaxations from its two sides gave the structures before and after it. Those could stop at 0.05 eV/Å, so either may be a shelf and no true minimum.", "top_above_the_reactants_eV": {"rev-vdW-DF2": 1.46, "r²SCAN+rVV10": 1.66, "optB88-vdW": 1.36, "RPBE": 1.43, "range": "0.30 eV, 20% of their mean size (0.30 eV without RPBE)"}, "reaction_energy_eV": {"rev-vdW-DF2": 0.96, "r²SCAN+rVV10": 1.13, "optB88-vdW": 0.8, "RPBE": 0.42, "range": "0.71 eV, 86% of their mean size (0.33 eV without RPBE)", "signs": "agree"}, "rates": {"about": "By transition-state theory, at kT/h over the highest in free energy of the top and the two sides, with no tunnelling, diffusion or count of equivalent paths. Where two fragments meet, a constant is per site, and is to be multiplied by both coverages. The adsorbate's atoms vibrate harmonically on a rigid slab, with imaginary modes and those under 50 cm⁻¹ raised to that, which understates the entropy of what is loosely bound.", "°C": [200, 300, 400], "forward": {"rev-vdW-DF2_zero_point_change_to_the_top_eV": -0.01, "rev-vdW-DF2_prefactor_over_the_top_at_300_°C_per_s": "1.8e+13", "log10_rate_constant_per_s": {"rev-vdW-DF2": [-2.2, 0.5, 2.4], "r²SCAN+rVV10": [-4.3, -1.2, 0.9], "optB88-vdW": [-1.1, 1.4, 3.2], "RPBE": [-1.9, 0.8, 2.6], "range": [3.2, 2.6, 2.3], "range_without_RPBE": [3.2, 2.6, 2.3]}}, "backward": {"rev-vdW-DF2_zero_point_change_to_the_top_eV": 0.0, "rev-vdW-DF2_prefactor_over_the_top_at_300_°C_per_s": "5.0e+11", "log10_rate_constant_per_s": {"rev-vdW-DF2": [6.3, 7.2, 7.9], "r²SCAN+rVV10": [6.0, 7.0, 7.7], "optB88-vdW": [5.7, 6.8, 7.5], "RPBE": [0.9, 2.8, 4.2], "range": [5.4, 4.4, 3.7], "range_without_RPBE": [0.6, 0.4, 0.4]}}}, "in_rev-vdW-DF2": {"apart": {"Al(C2H5)3*": "Al to 2 Al and 1 Zr; C to 1 Al (×2)", "ZrCl4*": "Zr to 4 Al and 1 Zr; Cl to 1 Al (×4)", "Al(C2H5)3Cl*": "C to 1 Al; Cl to 1 Al", "ZrCl3*": "Zr to 4 Al and 1 Zr; Cl to 1 Al (×3)"}, "along_the_path": {"before": {"eV_against_the_top_on_the_structures_mesh": -0.68, "parting_Zr23–Cl24_Å": 2.51, "forming_Al1–Cl24_Å": 3.97, "bonded": "Al to 1 Al; C to 1 Al; Zr to 5 Al; Cl to 1 Al (×4)"}, "top": {"eV_against_the_top_on_the_structures_mesh": 0.0, "parting_Zr23–Cl24_Å": 3.38, "forming_Al1–Cl24_Å": 3.33, "bonded": "Al to 1 Al; C to 1 Al; Zr to 5 Al and 1 Zr; Cl to 1 Al (×3)"}, "after": {"eV_against_the_top_on_the_structures_mesh": -0.45, "parting_Zr23–Cl24_Å": 4.88, "forming_Al1–Cl24_Å": 2.43, "bonded": "Al to 2 Al; C to 1 Al; Zr to 5 Al; Cl to 1 Al (×3)"}}, "at_the_top": {"bonds_to_the_slab_Å": {"Al1–Al(s)": [2.66], "C2–Al(s)": [2.12], "Zr23–Al(s)": [2.81, 2.89, 3.07, 3.09, 3.37], "Zr23–Zr(s)": [3.78], "Cl24–Al(s)": [2.31], "Cl26–Al(s)": [2.37], "Cl27–Al(s)": [2.41]}, "own_bonds_Å": {"Al1–C2": 2.42, "C2–C5": 1.53, "Al1–C9": 2.0, "C9–C12": 1.53, "Al1–C16": 2.01, "C16–C19": 1.53, "Zr23–Cl25": 2.42, "Zr23–Cl26": 2.58, "Zr23–Cl27": 2.59}, "bader_charge_e": -1.95, "bader_charges_e": {"Al1": 1.83, "C2": -0.8, "C5": 0.02, "C9": -0.64, "C12": 0.04, "C16": -0.64, "C19": 0.03, "Zr23": 1.53, "Cl24": -0.81, "Cl25": -0.64, "Cl26": -0.77, "Cl27": -0.78}, "work_function_eV": {"clean": 4.21, "with_it": 4.36}, "d_band_centre_of_the_bonded_atoms_when_clean_eV": 1.24, "largest_move_of_a_slab_atom_Å": 0.26, "wavenumbers_cm-1": "65i 12 42 49 57 59 60 75 78 81 100 102 107 121 129 132 137 145 156 159 175 175 186 210 220 233 241 242 255 259 276 309 325 388 483 542 554 598 617 884 890 901 936 941 951 981 991 999 1161 1162 1166 1202 1210 1215 1353 1354 1355 1376 1381 1386 1415 1419 1426 1437 1438 1440 2825 2850 2876 2891 2903 2907 2918 2925 2935 2944 2945 2957 2980 2995 3004", "structure_Å": "Al1 0.00 0.00 1.94; C2 1.17 2.09 2.27; H3 2.26 2.29 2.20; H4 1.14 1.36 3.11; C5 0.43 3.35 2.72; H6 -0.67 3.24 2.64; H7 0.65 3.60 3.77; H8 0.70 4.22 2.10; C9 -1.62 0.54 2.98; H10 -2.02 1.45 2.50; H11 -1.21 0.86 3.96; C12 -2.76 -0.45 3.23; H13 -3.19 -0.83 2.28; H14 -2.44 -1.33 3.79; H15 -3.60 0.02 3.78; C16 1.42 -1.23 2.67; H17 0.91 -1.76 3.49; H18 1.64 -2.01 1.93; C19 2.74 -0.65 3.19; H20 2.60 0.00 4.07; H21 3.26 -0.03 2.43; H22 3.44 -1.45 3.48; Zr23 0.73 -5.98 1.46; Cl24 -1.07 -3.16 1.93; Cl25 -1.24 -6.49 2.76; Cl26 1.71 -8.18 2.39; Cl27 3.03 -5.04 2.20; Al(s) 0.97 1.75 0.19; Zr(s) -1.27 -4.81 -1.52; Al(s) 1.18 -6.23 -1.39; Al(s) 1.24 -8.70 0.13; Al(s) -1.26 -7.29 -0.02; Al(s) 3.53 -5.03 -0.16; Al(s) 1.13 -3.58 -0.43; Al(s) -1.33 -2.18 -0.15"}}, "notes": ["Whatever has over nine atoms other than H is in a wider cell than the rest. Each energy is taken against its own cell's clean slab.", "Past the top further bonds part, to give Al(C2H5)2Cl* + ZrCl3* + C2H5*, so the path doesn't end at the equation's products, and any backward rate follows only from detailed balance."], "run_times": ["a search for a fragment's poses with the learned potential PET-MAD (162 atoms): 4,251 s on 16 vCPUs (Intel Xeon).", "a search for a step's saddles with the learned potential PET-MAD (167 atoms): 3,376 s on 16 vCPUs (Intel Xeon).", "rev-vdW-DF2 search for a saddle and its ends in our DFT code, with the learned potential PET-MAD choosing the steps, 2 runs (167 atoms): 1,169 to 3,062 s each on 16 vCPUs (AMD EPYC, Intel Xeon).", "rev-vdW-DF2 relaxation of a slab in our DFT code (140 atoms): 65 s on 16 vCPUs (AMD EPYC).", "rev-vdW-DF2 single point on a slab in our DFT code, with a search for lower electronic states, 3 runs (140 to 167 atoms): 54 to 685 s each on 16 vCPUs (AMD EPYC, Intel Xeon).", "r²SCAN+rVV10 single point on a slab in our DFT code, with a search for lower electronic states, 2 runs (140 to 167 atoms): 318 to 460 s each on 16 vCPUs (Intel Xeon).", "optB88-vdW single point on a slab in our DFT code, with a search for lower electronic states, 2 runs (140 to 167 atoms): 87 to 155 s each on 16 vCPUs (Intel Xeon).", "RPBE single point on a slab in our DFT code, with a search for lower electronic states, 2 runs (140 to 167 atoms): 33 to 68 s each on 16 vCPUs (AMD EPYC).", "searches for saddles and their ends with a learned potential, and not DFT (167 atoms): 53 s on one shared H100.", "rev-vdW-DF2 force constants of an adsorbate by finite differences in our DFT code, 5 runs (167 atoms): 1,072 to 2,313 s each on 16 vCPUs (AMD EPYC)."]}